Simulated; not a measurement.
{"formula": "Tl3Sc2VSe6", "space_group": "C2/m", "property": "orbital make-up of the electronic states", "method": {"name": "r²SCAN+rVV10, with Löwdin's projections of the states", "program": "our DFT code", "known_error": "In our tests on 61 crystals, our DFT code and VASP agreed within 0.05 eV on a centre and 1 point on a share nine times in ten, but another choice of orbitals often changes a share by 10 to 60% of itself, and typically moves a centre by 0.1 eV, or by 0.3 for an early metal's d and 0.7 for a metal's p."}, "notes": ["Our DFT code projects the states on free atoms' orbitals, made orthogonal by Löwdin's method, and our own script averages over energy, so counts and shares are approximate.", "A shell's centre is the mean energy of the middle 80% of its filled states, over all its element's atoms, and its marks are the means around their 10% and 90% points. Its count includes its share of the bonds, so a formally empty shell has one too.", "Energies are from the Fermi level, and states are counted down to −17 eV. A shell may have gaps between its marks, so its centre is a mean and needn't be a level. Weight in a distant band can pull a mark far out, and the centre too.", "Densities of states are of both spins, and are converged to about 5%, except beside narrow peaks and in dips. Those at the Fermi level are averaged over about 0.1 eV, so beside a steep edge they take in its tail.", "The rest of the states lies in shells that aren't named, such as most elements' outer s, or in no orbital, as between the atoms. Most metals' empty p shells aren't projected on, so their neighbours' counts and shares take in part of that weight.", "The d shell of Sc is wide enough to take in part of the neighbours' states, so its weight in the filled states and at the Fermi level can be too high.", "These states are calculated without spin–orbit coupling, which would split Se 4p and Tl 6p.", "The remaining notes are on the crystal's structure and ground state.", "Without a U, r²SCAN+rVV10 can turn an insulating sulfide or selenide with moments into a metal, as r²SCAN did GaV₄S₈ in our tests, though most such metals had no gap in HSE06 either.", "r²SCAN+rVV10 can give a metal moments that are too large, or that the real one lacks, and can choose the wrong order."], "values": {"filled_shells": {"Tl 6s": {"electrons_per_atom": 1.8, "centre_eV": -5.22, "lower_mark_eV": -7.0, "upper_mark_eV": -1.7}, "Tl 6p": {"electrons_per_atom": 1.0, "centre_eV": null, "lower_mark_eV": null, "upper_mark_eV": -2.2}, "Sc 3d": {"electrons_per_atom": 1.6, "centre_eV": null, "lower_mark_eV": null, "upper_mark_eV": -1.6}, "V 3d": {"electrons_per_atom": 3.6, "centre_eV": -1.87, "lower_mark_eV": -4.2, "upper_mark_eV": -0.5}, "Se 4p": {"electrons_per_atom": 4.7, "centre_eV": -2.93, "lower_mark_eV": -5.0, "upper_mark_eV": -1.4}}, "states_at_the_fermi_level_per_eV_per_atom": 0.1, "mean_states_per_eV_per_atom_in_ranges_from_the_fermi_level": {"−1.5 to 0 eV": 0.3, "−0.3 to 0 eV": 0.061, "0 to 0.3 eV": 0.25, "0 to 1.5 eV": 0.28}, "shares_at_the_fermi_level_percent": {"V 3d": 68, "Se 4p": 19, "Sc 3d": 5, "Tl 6s": 3, "Tl 6p": 3, "the rest": 2}, "states_at_the_fermi_level_per_eV_per_atom_of_its_element": {"Tl 6s": 0.012, "Tl 6p": 0.012, "Sc 3d": 0.028, "V 3d": 0.84, "Se 4p": 0.039}}, "structure": {"cell": {"a": 6.763, "b": 11.564, "c": 7.952, "beta": 106.64}, "sites": [["Tl", "2a", 0, 0, 0], ["Tl", "4g", 0, 0.3285, 0], ["Sc", "4h", 0, 0.1655, 0.5], ["V", "2d", 0, 0.5, 0.5], ["Se", "4i", 0.2406, 0, 0.6984], ["Se", "8j", 0.225, 0.3397, 0.6909]], "relaxed_in": "r²SCAN+rVV10", "starting_structure": "a calculated one from the Alexandria database"}, "ground_state": {"method": "r²SCAN+rVV10", "program": "our DFT code", "energy_above_hull_meV_per_atom": 22, "magnetic_order": "ferromagnetic"}, "notes_on_the_results": {"notes": ["Part of Tl 6p lies far down, among the s bands, which pull its lower mark down to −13.2 eV, and can pull its centre too, which comes out at −5.70 eV, so neither is given as a value.", "Part of Sc 3d lies far down, among the s bands, which pull its lower mark down to −9.1 eV, and can pull its centre too, which comes out at −2.99 eV, so neither is given as a value.", "Within 1.5 eV of the Fermi level the density of states, per eV and atom and averaged over about 0.1 eV, is highest (0.98) at the upper end of that range. Unaveraged, it is under 0.002, as in a gap or a very light band, from about +0.37 to +0.87 eV."]}, "run_times": {"this_property": ["Our DFT code, r²SCAN+rVV10 single point with density of states (12 atoms, 245 k-points, 1,296-point k-mesh for the density of states, spin-polarised): 3.4 min on 16 vCPUs (Intel Xeon)."]}}